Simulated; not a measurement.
{"formula": "AgCu2O2(SO4)2", "space_group": "C2/m", "property": "plasma frequency and Fermi velocity", "method": {"name": "r²SCAN", "program": "The DFT code and BoltzTraP2 26.3.1", "known_error": "In our tests on 28 metals, its plasma frequencies missed the measured ones by 13% in the median and were mostly too high, most of all in the magnets Fe and FeSn, at 1.7 and 2.6 times the measured."}, "notes": ["BoltzTraP2 interpolated the bands from 7669 irreducible k-points. The sums over the Fermi surface are at 300 K, without spin–orbit coupling. The plasma frequency is Drude's, unscreened. All electrons are taken to have one mean free path λ, which isn't calculated. Correlations that make electrons heavier are left out.", "These are the figures of the magnetic order that is given, and can change much with that order.", "The remaining notes are on the crystal's structure and ground state.", "r²SCAN binds monovalent Cu in oxides too weakly against divalent Cu and the metal, by about 0.1 eV for each Cu atom in our test against measurement. So it makes Cu₂O unstable against CuO and Cu, though the real one is stable.", "Without a U, r²SCAN can turn an insulating oxide or halide with moments into a metal.", "r²SCAN can give a metal moments that are too large, or that the real one lacks, and can choose the wrong order."], "caution": "Some of these results are doubtful; see the notes after them.", "values": {"plasma_frequency_eV": 0.35, "rms_fermi_velocity_1e5_m_per_s": 1.21, "resistivity_times_mean_free_path_1e-16_ohm_m2": 511, "lowest_plasma_frequency_eV": 0.06, "highest_plasma_frequency_eV": 0.51, "resistivity_times_mean_free_path_along_best_axis_1e-16_ohm_m2": 249, "resistivity_times_mean_free_path_along_worst_axis_1e-16_ohm_m2": null, "spin_polarisation_of_current_percent": -100}, "structure": {"cell": {"a": 8.705, "b": 5.9, "c": 7.951, "beta": 119.39}, "sites": [["Ag", "2a", 0, 0, 0], ["Cu", "4f", 0.25, 0.25, 0.5], ["S", "4i", 0.4255, 0, 0.208], ["O", "4i", 0.1628, 0, 0.545], ["O", "4i", 0.306, 0, 0.0026], ["O", "4i", 0.3355, 0, 0.3222], ["O", "8j", 0.0421, 0.2905, 0.2568]], "relaxed_in": "r²SCAN", "starting_structure": "a calculated one from the Materials Project"}, "ground_state": {"method": "r²SCAN", "program": "dft", "energy_above_hull_meV_per_atom": 147, "magnetic_order": "ferromagnetic", "kind_of_order_is_decided_in_this_method": false}, "notes_on_the_results": {"notes": ["The plasma frequency is 0.51 eV along b, 0.32 along a and 0.06 normal to the ab plane, with a root mean square of 0.35.", "The resistivity times λ is 249 × 10⁻¹⁶ Ω m² along b, 566 along a and 12000 normal to the ab plane, with a harmonic mean of 511. A product of over 999 isn't given as a value, since it is only rough, and the k-mesh's noise can make it far too low.", "The mean plasma frequency is 0.01 eV for the majority spin and 0.35 eV for the minority spin, which add in squares. In these sums the two spins have 0.00 and 0.04 states per eV and atom. With one relaxation time, the current's spin polarisation is 100%, in favour of the minority spin.", "A plasma frequency under 0.2 eV may be mostly the k-mesh's noise.", "In this method it has few carriers, whose number rests on a slight overlap of the bands, so these figures are only rough.", "The remaining notes are on the crystal's structure and ground state.", "The magnetic order is undecided, since the lowest states are too close to rank with confidence."]}, "run_times": {"this_property": ["r²SCAN single point with band energies, 26 runs (15 atoms, 384 k-points, spin-polarised): from 16 s (bands at 124 k-points) to 47 s (bands at 590 k-points) on 16 vCPUs (AMD EPYC), summing to 15 min.", "BoltzTraP2, band interpolation and Boltzmann transport, 4 runs (15 atoms, 7 bands): from 4 s (124 irreducible k-points) to 61 s (2,613 irreducible k-points) on 4 vCPUs (AMD EPYC), summing to 78 s.", "BoltzTraP2, band interpolation and Boltzmann transport (15 atoms, 7 bands, 7,669 irreducible k-points): 3.2 min on 32 vCPUs (AMD EPYC).", "Together these used 5.8 vCPU-hours."]}}